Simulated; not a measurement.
{"formula": "C10H12O4", "space_group": "P2_1", "property": "refractive index and optical absorption", "method": {"name": "r²SCAN+rVV10 by independent particles, moved to HSE06's gap, without excitons, local fields, phonons or spin–orbit coupling", "program": "dft", "known_error": "In our tests on three crystals of molecules or rare-gas atoms the refractive index was 6 to 9% too high, partly because their relaxed cells are denser than the measured ones."}, "notes": ["The onsets rest on HSE06's gap, which is too narrow in such crystals, and leave out excitons, which lower a real edge and so take back much of that error, or reverse it. In our two tests, that gap lay 0.3 and 0.4 eV above the measured edge of absorption.", "Coordinates of k are in the reciprocal axes of the conventional cell.", "The remaining notes are on the crystal's structure and ground state.", "In a crystal of molecules, the gap in r²SCAN+rVV10 was typically 35 to 45% narrower than by G₀W₀ in our tests."], "values": {"refractive_index_at_long_wavelengths": 1.6, "electronic_permittivity": 2.56, "refractive_index_at_589_nm": 1.61, "refractive_index_at_589_nm_by_polarisation": {"at 51° from c": 1.58, "along b": 1.6, "at 33° from a": 1.66}, "birefringence_at_long_wavelengths": 0.083, "birefringence_at_589_nm": 0.087, "abbe_number": 67, "onset_of_direct_absorption_at_1_per_μm_eV": 6.94, "onset_above_band_gap_eV": 0.03, "onset_of_direct_absorption_at_10_per_μm_eV": 7.55, "direct_absorption_at_589_nm_per_μm": 0, "efficiency_of_an_ideal_solar_cell_0.5_μm_thick_by_direct_absorption_percent": 0.0}, "structure": {"cell": {"a": 5.272, "b": 10.737, "c": 8.146, "beta": 107.55}, "sites": [["C", "2a", 0.0625, 0, 0.0656], ["C", "2a", 0.1109, 0.2167, 0.6757], ["C", "2a", 0.162, 0.2254, 0.18], ["C", "2a", 0.1803, 0.052, 0.3889], ["C", "2a", 0.1985, 0.0879, 0.214], ["C", "2a", 0.3151, 0.1141, 0.7005], ["C", "2a", 0.3413, 0.958, 0.0799], ["C", "2a", 0.3499, 0.303, 0.3223], ["C", "2a", 0.37, 0.2614, 0.5026], ["C", "2a", 0.3864, 0.1209, 0.533], ["H", "2a", -0.0221, 0.0742, 0.3904], ["H", "2a", 0.0323, 0.5486, 0.0553], ["H", "2a", 0.0465, 0.7465, 0.8324], ["H", "2a", 0.0692, 0.4292, 0.91], ["H", "2a", 0.1914, 0.2477, 0.0565], ["H", "2a", 0.202, 0.9516, 0.4078], ["H", "2a", 0.2346, 0.0251, 0.7258], ["H", "2a", 0.2957, 0.4016, 0.3061], ["H", "2a", 0.4135, 0.5875, 0.4551], ["H", "2a", 0.4845, 0.1389, 0.812], ["H", "2a", 0.4621, 0.8066, 0.4045], ["H", "2a", 0.4486, 0.7965, 0.6891], ["O", "2a", 0.056, 0.7305, 0.2515], ["O", "2a", 0.1336, 0.2963, 0.5529], ["O", "2a", 0.4473, 0.8801, 0.0175], ["O", "2a", 0.4661, 0.0427, 0.2014]], "relaxed_in": "r²SCAN+rVV10", "starting_structure": "a measured one from the Crystallography Open Database"}, "ground_state": {"method": "r²SCAN+rVV10", "program": "dft", "energy_above_hull_meV_per_atom": 176, "magnetic_order": "none"}, "notes_on_the_results": {"notes": ["Every transition is moved up by 1.32 eV, which makes the least direct gap 6.93 eV, as in HSE06. That is also its band gap, to within 0.02 eV.", "The transition across r²SCAN+rVV10's least direct gap, at the zone-boundary point k = (0.5, 0, −0.5), is weak: its Kane energy 2|p|²/m is 0.03 eV, as a mean over polarisations. The first transition at that point whose mean Kane energy is 1 eV or more lies 1.11 eV higher.", "The polarisations' onsets lie close together: their spread, from where one reaches 1 per μm to where all do, is 0.04 eV.", "Up to 14 eV, the mean ε₂, smoothed by 0.1 eV, has peaks of 1.6 at 7.9 eV, 1.1 at 8.4 eV and 3.3 at 13.2 eV.", "The remaining notes are on the crystal's structure and ground state.", "Its volume ends 7% smaller than in the measured structure from which it began. The calculation leaves out thermal and zero-point expansion."]}, "run_times": {"this_property": ["HSE06 single point with band energies (52 atoms, 12 k-points, bands at 7 k-points): 1.8 min on 16 vCPUs (Intel Xeon).", "r²SCAN+rVV10 single point with independent-particle optics (52 atoms, 48 k-points, 24-point k-mesh for the optics, 197 bands, k·p interpolation between the k-points): 72 s on 16 vCPUs (Intel Xeon).", "r²SCAN+rVV10 single point with independent-particle optics (52 atoms, 48 k-points, 1 k-point for the optics, 85 empty bands): 31 s on 16 vCPUs (Intel Xeon).", "Together these used 57 vCPU-minutes."]}}